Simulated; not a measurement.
{"formula": "CaGaF5", "space_group": "C2/c", "property": "band gap under pressure", "method": {"name": "r²SCAN, from cells of slightly less and more volume with the shape and atoms relaxed, at 0 K", "program": "dft", "known_error": "In our tests of r²SCAN on nine mostly stiff crystals without moments, the gap's dE/d ln V was on average 1.0 eV from the measured one and its dE/dP 7 meV per GPa, though a soft crystal's error per GPa can be many times that."}, "notes": ["The remaining notes are on the crystal's structure and ground state.", "The gap of a halide in r²SCAN is typically 25 to 35% too narrow, by our tests."], "values": {"gap_slope_with_pressure_meV_per_GPa": 69.7, "gap_slope_with_log_volume_eV": -5.72, "least_direct_gap_slope_with_log_volume_eV": -5.72, "hydrostatic_bulk_modulus_GPa": 82.1}, "structure": {"cell": {"a": 8.915, "b": 6.408, "c": 7.56, "beta": 115.21}, "sites": [["Ca", "4e", 0, 0.4552, 0.25], ["Ga", "4a", 0, 0, 0], ["F", "4e", 0, 0.0739, 0.25], ["F", "8f", 0.0127, 0.2924, 0.9714], ["F", "8f", 0.2271, 0.0206, 0.6173]], "relaxed_in": "r²SCAN", "starting_structure": "a calculated one, made by putting other elements into a structure from the Materials Project or the Crystallography Open Database and relaxing it with the learned potential PET-OMat"}, "ground_state": {"method": "r²SCAN", "program": "dft", "energy_above_hull_meV_per_atom": 0, "band_gap_eV": 6.97, "magnetic_order": "none"}, "notes_on_the_results": {"notes": ["With 2% less and more volume (steps of 0.02 in ln V), and the shape and atoms relaxed, the pressure changes by +1.70 and −1.59 GPa, which is a bulk modulus of 82.1 GPa. Each 1% of volume changes a by 0.26%, b by 0.37% and c by 0.35%, and the angles too.", "The r²SCAN gap changes by +114 meV when squeezed and by −114 meV when stretched, so dE/d ln V is −5.72 eV and dE/dP is 69.7 meV per GPa.", "The gap stays direct, so the least direct gap has nearly the same slope."]}, "run_times": {"this_property": ["r²SCAN relaxation in a fixed cell, 7 runs (14 atoms, 245 k-points): from 10 s (1 step) to 26 s (4 steps) on 16 vCPUs (AMD EPYC), summing to 2.0 min.", "r²SCAN single point with band energies, 3 runs (14 atoms, bands at 61 k-points): from 19 s to 20 s (both of those: 60 k-points) on 4 vCPUs (AMD EPYC), summing to 58 s.", "Together these used 36 vCPU-minutes."]}}